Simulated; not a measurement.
{"formula": "KTlBr4", "space_group": "Pnna", "property": "dielectric response", "method": {"name": "r²SCAN perturbation theory for the field, and r²SCAN+rVV10 finite displacements for the vibrations, at 0 K", "program": "dft", "known_error": "In our tests against measurements, in r²SCAN, electronic permittivities of main-group and closed-shell compounds were typically 4% too high (65 crystals), and static ones under 20 were 4% off (85, mostly measured at room temperature)."}, "notes": ["The indices and the reflectance, at normal incidence, hold well below the gap and above the vibrations, and the polarisability is by Clausius and Mossotti's relation. A single permittivity is a mean over directions, and the single index and the reflectance follow from the mean electronic permittivity. The principal indices are listed lowest first, and the birefringence is their spread.", "Tensors have x along a and y in the plane of a and b, and a Born tensor is that of the atom at its site's listed position, with a row for each direction of the field. An element's sites are numbered in the structure's order.", "The listed frequencies are harmonic, at Γ and transverse, with each degenerate set given once. Stability away from Γ wasn't calculated.", "The values leave out spin–orbit coupling.", "The remaining notes are on the crystal's structure and ground state.", "The gap of a halide in r²SCAN+rVV10 is typically 25 to 35% too narrow, by our tests.", "With spin–orbit coupling a gap in r²SCAN+rVV10 is usually too narrow, so it needn't be nearer the real one than the gap without."], "caution": "Some of these results are doubtful; see the notes after them.", "values": {"static_permittivity": 6.95, "electronic_permittivity": 3.54, "ionic_permittivity": 3.41, "refractive_index": 1.88, "principal_refractive_indices": [1.878, 1.884, 1.886], "birefringence": 0.008, "reflectance_below_the_gap": 0.094, "electronic_polarisability_Å3_per_formula_unit": 23.0, "static_permittivity_tensor": [[7.17, 0, 0], [0, 7.54, 0], [0, 0, 6.14]], "electronic_permittivity_tensor": [[3.53, 0, 0], [0, 3.56, 0], [0, 0, 3.55]], "born_charges_e": [{"site": "K", "mean": 1.25, "tensor": [[1.41, 0, 0], [0, 1.19, -0.26], [0, -0.19, 1.15]]}, {"site": "Tl", "mean": 2.78, "tensor": [[2.99, 0.11, 0], [-0.03, 2.64, 0], [0, 0, 2.71]]}, {"site": "Br1", "mean": -1.08, "tensor": [[-1.45, -0.2, -0.48], [-0.37, -0.85, -0.25], [-0.61, -0.17, -0.94]]}, {"site": "Br2", "mean": -0.94, "tensor": [[-0.75, 0.16, 0], [0.21, -1.07, -0.33], [0.05, -0.38, -0.99]]}], "infrared_active_frequencies_cm-1": [28, 29, 35, 41, 41, 42, 46, 49, 51, 59, 64, 66, 74, 82, 97, 110, 112, 118, 119, 176, 176, 184, 187, 203, 204], "permittivity_that_each_adds": [0.14, 0.35, 0.61, 0.29, 0.0, 0.13, 0.08, 0.0, 0.03, 0.14, 0.04, 0.0, 0.04, 0.03, 0.2, 0.18, 0.15, 0.08, 0.39, 0.11, 0.01, 0.16, 0.17, 0.03, 0.04], "other_optical_frequencies_cm-1": [19, 23, 24, 28, 28, 29, 32, 33, 36, 42, 44, 45, 47, 52, 53, 59, 59, 60, 64, 64, 66, 67, 72, 72, 75, 85, 90, 104, 107, 114, 117, 118, 119, 121, 174, 175, 176, 178, 184, 187, 193, 199, 201, 206], "highest_polar_longitudinal_frequency_cm-1": 210}, "structure": {"cell": {"a": 7.927, "b": 10.193, "c": 10.382}, "sites": [["K", "4d", 0.1779, 0.25, 0.25], ["Tl", "4c", 0.25, 0, 0.676], ["Br", "8e", 0.0088, 0.5462, 0.3232], ["Br", "8e", 0.1421, 0.6968, 0.959]], "relaxed_in": "r²SCAN+rVV10", "starting_structure": "a calculated one from the Materials Project"}, "ground_state": {"method": "r²SCAN+rVV10", "program": "dft", "energy_above_hull_meV_per_atom": 0, "magnetic_order": "none"}, "notes_on_the_results": {"notes": ["Of the 3.41 that the ions add to the mean permittivity, 0.61 comes from the vibration at 35 cm⁻¹ (kinetic energy 61% Br and 37% Tl), 0.39 from that at 119 cm⁻¹ (84% K and 15% Br) and 0.35 from that at 29 cm⁻¹ (80% Br and 19% Tl). The lowest vibration that adds 0.1 or more is at 28 cm⁻¹ (72% Br and 26% Tl), and adds 0.14. The polar vibrations' mean frequency, weighted by what each adds and taken over inverse squares, is 47 cm⁻¹.", "The lowest optical vibration's kinetic energy is 54% Br and 45% Tl, and the highest one's 65% Br and 35% Tl.", "The lowest frequency is too near zero to tell whether the crystal would distort, since for such a vibration a real one under 20 cm⁻¹ can't be told from an imaginary one.", "The structure's symmetry forbids piezoelectricity."]}, "run_times": {"this_property": ["r²SCAN+rVV10 finite-difference Γ-point phonons with their ground state (24 atoms, 24 k-points): 2.3 min on 16 vCPUs (AMD EPYC).", "r²SCAN DFPT permittivity and Born charges with their ground state (24 atoms, 24 k-points, further k-points of its own for the field's response): 34 s on 16 vCPUs (AMD EPYC).", "Together these used 46 vCPU-minutes."]}}